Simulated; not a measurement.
{"formula": "MgIr2Ge", "space_group": "Fm-3m", "property": "Bader charges", "method": {"name": "r²SCAN, with Bader's analysis of the density", "program": "our DFT code", "known_error": "In our tests on over 100 crystals, our DFT code's and VASP's mean charges of an element differed by 0.01 e in the median, and by about 0.3 e at most, in perchlorates, where our DFT code's match a calculation with all the electrons."}, "notes": ["A Bader charge is not an oxidation state: in a salt it's usually smaller, and in an alloy it also counts how the atoms share the space.", "Our own script averages the atoms' charges, and gives any maximum of the density on a bond between two like atoms of a non-metal or metalloid to those atoms.", "Electrons between the atoms, as in an electride, count as an atom's unless the density has a maximum there.", "The values leave out spin–orbit coupling."], "structure": {"cell": {"a": 6.087}, "sites": [["Mg", "4a", 0, 0, 0], ["Ir", "8c", 0.25, 0.25, 0.25], ["Ge", "4b", 0.5, 0.5, 0.5]], "relaxed_in": "r²SCAN", "starting_structure": "a calculated one from the Open Quantum Materials Database"}, "values": {"mean_charges_e": {"Mg": 1.63, "Ir": -1.12, "Ge": 0.6}, "mean_basin_volumes_Å3": {"Mg": 4.5, "Ir": 20.0, "Ge": 11.9}}, "ground_state": {"method": "r²SCAN", "program": "our DFT code", "energy_above_hull_meV_per_atom": 80, "magnetic_order": "none"}, "notes_on_the_results": {"notes": ["The remaining notes are on the crystal's structure and ground state.", "Spin–orbit coupling takes the ground state's density of states at the Fermi level from 0.26 to 0.32 per eV per atom."]}, "run_times": {"this_property": ["Our DFT code, r²SCAN single point with Bader charges (4 atoms, 16×16×16 k-mesh): 14 s on 4 vCPUs (Intel Xeon)."]}}